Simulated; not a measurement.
{"formula": "BaSr3Pt8", "space_group": "R3m", "property": "electric field gradients and quadrupole couplings", "method": {"name": "r²SCAN", "program": "dft", "known_error": "These runs use's own PAW data, which differ from the ground state's."}, "notes": ["The gradients are for atoms at rest. Vzz is the tensor's principal value of largest size. A coupling is the size of eQVzz/h, for the isotope's tabulated quadrupole moment Q (Stone, IAEA, INDC(NDS)-0833, 2021). A site's number counts its element's sites in the structure's order.", "Spin–orbit coupling is left out, which can move the gradients at and beside Pt. In our tests it moved some heavy elements' by next to nothing, and Bi's in Bi₂Se₃ by over half."], "caution": "Some of these results are doubtful; see the notes after them.", "structure": {"cell": {"a": 5.556, "c": 27.283}, "sites": [["Ba", "3a", 0, 0, 0], ["Sr", "3a", 0, 0, 0.1253], ["Sr", "3a", 0, 0, 0.5002], ["Sr", "3a", 0, 0, 0.6249], ["Pt", "3a", 0, 0, 0.3123], ["Pt", "3a", 0, 0, 0.8129], ["Pt", "9b", 0.166, 0.834, 0.3975], ["Pt", "9b", 0.1677, 0.8323, 0.8946]], "relaxed_in": "r²SCAN", "starting_structure": "a calculated one from the Alexandria database"}, "values": {"sites": {"Ba": {"Vzz_1e21_V_per_m2": -0.42, "asymmetry": 0.0, "isotope": "137Ba", "quadrupole_coupling_size_MHz": 2.41, "highest_NQR_line_MHz": 1.2}, "Sr1": {"Vzz_1e21_V_per_m2": 0.78, "asymmetry": 0.0, "isotope": "87Sr", "quadrupole_coupling_size_MHz": 5.73, "highest_NQR_line_MHz": 0.956}, "Sr2": {"Vzz_1e21_V_per_m2": 0.04, "asymmetry": 0.0, "isotope": "87Sr", "quadrupole_coupling_size_MHz": 0.308, "highest_NQR_line_MHz": 0.051}, "Sr3": {"Vzz_1e21_V_per_m2": -0.66, "asymmetry": 0.0, "isotope": "87Sr", "quadrupole_coupling_size_MHz": 4.84, "highest_NQR_line_MHz": 0.807}, "Pt1": {"Vzz_1e21_V_per_m2": -30.6, "asymmetry": 0.0, "Vzz_axis": "along c"}, "Pt2": {"Vzz_1e21_V_per_m2": -22.8, "asymmetry": 0.0, "Vzz_axis": "along c"}, "Pt3": {"Vzz_1e21_V_per_m2": -26.9, "asymmetry": 0.16, "Vzz_axis": "at 36° to its shortest bond (to Pt)"}, "Pt4": {"Vzz_1e21_V_per_m2": -26.3, "asymmetry": 0.14, "Vzz_axis": "at 34° to its shortest bond (to Pt)"}}}, "ground_state": {"method": "r²SCAN", "program": "dft", "energy_above_hull_meV_per_atom": 6, "magnetic_order": "none"}, "notes_on_the_results": {"notes": ["By Löwdin's projections in the DFT code, Pt1's d orbitals hold 9.07 electrons, and dxy + dx²−y² − (dxz + dyz)/2 − dz² is +0.15, with z along the axis of Vzz; Pt3's d orbitals hold 9.04 electrons, and dxy + dx²−y² − (dxz + dyz)/2 − dz² is +0.16, with z along the axis of Vzz; Pt4's d orbitals hold 9.04 electrons, and dxy + dx²−y² − (dxz + dyz)/2 − dz² is +0.16, with z along the axis of Vzz. These counts move charge from anions to cations, so they compare only between sites with like neighbours, and to about 0.03 electron. A positive imbalance makes Vzz more positive, but uneven p orbitals, which aren't counted, often outweigh it.", "The gradient at Pt1, Pt2, Pt3 and Pt4 is what is left of large parts that cancel.", "At Ba, Sr1, Sr2 and Sr3, a coarser mesh of k-points may change the gradient by up to a quarter, or by 0.04 × 10²¹ V/m² where it is small.", "We haven't compared a gradient at Pt1, Pt2, Pt3 and Pt4 with measurement, so the known error doesn't cover it."]}, "run_times": {"this_property": ["r²SCAN single point with electric field gradients (12 atoms, 864 k-points): 1.9 min on 4 vCPUs (Intel Xeon).", "r²SCAN single point with electric field gradients on a coarser k-mesh as a check (12 atoms, 392 k-points): 80 s on 4 vCPUs (Intel Xeon).", "r²SCAN single point (12 atoms, 392 k-points): 55 s on 4 vCPUs (AMD EPYC).", "Together these used 17 vCPU-minutes."]}}